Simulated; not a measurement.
{"formula": "La4CoCu2", "space_group": "C2/m", "property": "plasma frequency and Fermi velocity", "method": {"name": "r²SCAN", "program": "The DFT code and BoltzTraP2 26.3.1", "known_error": "In our tests on 28 metals, its plasma frequencies missed the measured ones by 13% in the median and were mostly too high, most of all in the magnets Fe and FeSn, at 1.7 and 2.6 times the measured."}, "notes": ["BoltzTraP2 interpolated the bands from 914 irreducible k-points. The sums over the Fermi surface are at 300 K, without spin–orbit coupling. The plasma frequency is Drude's, unscreened. All electrons are taken to have one mean free path λ, which isn't calculated. Correlations that make electrons heavier are left out.", "These are the figures of the magnetic order that is given, and can change much with that order.", "The remaining notes are on the crystal's structure and ground state.", "r²SCAN puts the magnetic metals Cr, Fe and Co too low in energy beside many of their compounds, so one that has been made can seem unstable, most of all where that element is among its competing phases.", "r²SCAN can give a metal moments that are too large, or that the real one lacks, and can choose the wrong order."], "values": {"plasma_frequency_eV": 2.9, "rms_fermi_velocity_1e5_m_per_s": 3.16, "resistivity_times_mean_free_path_1e-16_ohm_m2": 20.0, "lowest_plasma_frequency_eV": 2.68, "highest_plasma_frequency_eV": 3.15, "resistivity_times_mean_free_path_along_best_axis_1e-16_ohm_m2": 17.5, "resistivity_times_mean_free_path_along_worst_axis_1e-16_ohm_m2": 22.2, "spin_polarisation_of_current_percent": 1}, "structure": {"cell": {"a": 14.185, "b": 4.399, "c": 6.255, "beta": 101.58}, "sites": [["La", "4i", 0.1494, 0, 0.8114], ["La", "4i", 0.4175, 0, 0.73], ["Co", "2a", 0, 0, 0], ["Cu", "4i", 0.237, 0, 0.388]], "relaxed_in": "r²SCAN", "starting_structure": "a calculated one from the Alexandria database"}, "ground_state": {"method": "r²SCAN", "program": "dft", "energy_above_hull_meV_per_atom": 86, "magnetic_order": "ferromagnetic", "kind_of_order_is_decided_in_this_method": false}, "notes_on_the_results": {"notes": ["The plasma frequency is 3.15 eV along b, 2.85 at 12° from the normal to the bc plane and 2.68 at 12° from c, with a root mean square of 2.90.", "The resistivity times λ is 17.5 × 10⁻¹⁶ Ω m² along b, 21.1 at 16° from the normal to the bc plane and 22.2 at 16° from c, with a harmonic mean of 20.0.", "The mean plasma frequency is 2.06 eV for the majority spin and 2.04 eV for the minority spin, which add in squares. In these sums the two spins have 0.55 and 0.33 states per eV and atom, with root-mean-square velocities of 2.85 and 3.63 × 10⁵ m/s. With one relaxation time, the current's spin polarisation is 1%, in favour of the majority spin."]}, "run_times": {"this_property": ["r²SCAN single point with band energies, 10 runs (7 atoms, 512 k-points, spin-polarised): from 38 s (bands at 314 k-points) to 60 s (bands at 121 k-points) on 16 vCPUs (AMD EPYC), summing to 8.4 min.", "BoltzTraP2, band interpolation and Boltzmann transport, 3 runs (7 atoms, 12 bands): from 4 s (121 irreducible k-points) to 6 s (914 irreducible k-points) on 4 vCPUs (AMD EPYC), summing to 14 s.", "Together these used 2.3 vCPU-hours."]}}